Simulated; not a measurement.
{"formula": "C12H16Br2O2", "space_group": "P-1", "property": "Bader charges", "method": {"name": "r²SCAN+rVV10, with Bader's analysis of the density", "program": "our DFT code", "known_error": "In our tests on over 100 crystals, our DFT code's and VASP's mean charges of an element differed by 0.01 e in the median, and by about 0.3 e at most, in perchlorates, where our DFT code's match a calculation with all the electrons."}, "notes": ["Sites are numbered by element in the order of the structure's list, and are given only where an element's atoms differ by 0.05 e or more.", "A Bader charge is not an oxidation state: in a salt it's usually smaller, and in an alloy it also counts how the atoms share the space.", "Our own script averages the atoms' charges, and gives any maximum of the density on a bond between two like atoms of a non-metal or metalloid to those atoms.", "The remaining notes are on the crystal's structure and ground state.", "In a crystal of molecules, the gap in r²SCAN+rVV10 was typically 35 to 45% narrower than by G₀W₀ in our tests."], "values": {"mean_charges_e": {"C": 0.13, "H": 0.05, "O": -1.17, "Br": -0.05}, "charges_of_unlike_sites_e": {"C1": 0.03, "C2": 0.03, "C3": 0.03, "C4": 0.04, "C5": 0.44, "C6": -0.03, "C7": 0.57, "C8": 0.03, "C9": 0.57, "C10": -0.06, "C11": 0.04, "C12": -0.07, "H1": 0.01, "H2": -0.01, "H3": 0.03, "H4": -0.01, "H5": 0.0, "H6": -0.01, "H7": 0.0, "H8": -0.01, "H9": 0.02, "H10": -0.01, "H11": 0.03, "H12": 0.0, "H13": 0.08, "H14": 0.0, "H15": 0.61, "H16": 0.09}, "mean_basin_volumes_Å3": {"C": 8.9, "H": 6.4, "O": 15.5, "Br": 33.4}}, "structure": {"cell": {"a": 8.528, "b": 8.91, "c": 9.981, "alpha": 66.12, "beta": 77.8, "gamma": 62.99}, "sites": [["C", "2i", 0.0045, 0.2715, 0.0537], ["C", "2i", 0.0511, 0.7502, 0.0702], ["C", "2i", 0.0789, 0.0927, 0.1796], ["C", "2i", 0.1249, 0.5754, 0.1997], ["C", "2i", 0.131, 0.113, 0.3042], ["C", "2i", 0.1835, 0.601, 0.32], ["C", "2i", 0.2668, 0.923, 0.5345], ["C", "2i", 0.2754, 0.0623, 0.5579], ["C", "2i", 0.3365, 0.7468, 0.6375], ["C", "2i", 0.3489, 0.0276, 0.6853], ["C", "2i", 0.4055, 0.7139, 0.7649], ["C", "2i", 0.4106, 0.855, 0.7895], ["H", "2i", 0.0183, 0.9654, 0.7799], ["H", "2i", 0.0247, 0.521, 0.2443], ["H", "2i", 0.0189, 0.2063, 0.3491], ["H", "2i", 0.0622, 0.1502, 0.8919], ["H", "2i", 0.0719, 0.6957, 0.3635], ["H", "2i", 0.1088, 0.6307, 0.9064], ["H", "2i", 0.1032, 0.3278, 0.0119], ["H", "2i", 0.1498, 0.8064, 0.0278], ["H", "2i", 0.1949, -0.0028, 0.1402], ["H", "2i", 0.2361, 0.4752, 0.1609], ["H", "2i", 0.2351, 0.1621, 0.2688], ["H", "2i", 0.2406, 0.4743, 0.4109], ["H", "2i", 0.2267, 0.1977, 0.4782], ["H", "2i", 0.2829, 0.6563, 0.2769], ["H", "2i", 0.2922, 0.6545, 0.5151], ["H", "2i", 0.4547, 0.5782, 0.8447], ["O", "2i", 0.1962, 0.9387, 0.4181], ["O", "2i", 0.3333, 0.6092, 0.6133], ["Br", "2i", 0.363, 0.2231, 0.706], ["Br", "2i", 0.5028, 0.8042, 0.9672]], "relaxed_in": "r²SCAN+rVV10", "starting_structure": "a measured one from the Crystallography Open Database"}, "ground_state": {"method": "r²SCAN+rVV10", "program": "our DFT code", "energy_above_hull_meV_per_atom": 165, "magnetic_order": "none"}, "notes_on_the_results": {"notes": ["The remaining notes are on the crystal's structure and ground state.", "Its volume ends 8% smaller than in the measured structure from which it began. The calculation leaves out thermal and zero-point expansion."]}, "run_times": {"this_property": ["Our DFT code, r²SCAN+rVV10 single point with Bader charges (64 atoms, 80 k-points): 63 s on 16 vCPUs (Intel Xeon)."]}}